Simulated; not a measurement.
{"formula": "GaN", "space_group": "P6_3mc", "property": "the optical frequencies, with the atoms that move in each", "method": {"name": "lattice dynamics at Γ, starting from the crystal as relaxed in OFR2", "program": "VASP 6.6.1", "run_in": "OFR2", "as_run": ["VASP calculated the vibrations at Γ from displacements in OFR2, for the relaxed crystal."], "in_general": "The harmonic frequencies at the zone centre of the primitive cell are calculated in the ground state's own method and magnetic order, for a metal or an insulator. They leave out the longitudinal shift, anharmonicity and the rest of the zone, so they can't show that a crystal is stable. Against 15 or more crystals' measurements, r²SCAN's and HSE06's highest frequency was typically 2 or 3% off, more if soft. Our DFT code gives the force constants, or VASP the forces on displaced atoms, from which our own scripts take them. The scripts impose the crystal's symmetry and the acoustic sum rule, and find the modes."}, "notes": ["VASP calculated the vibrations at Γ from displacements in OFR2, for the relaxed crystal."], "structure": {"cell": {"a": 3.19, "c": 5.201}, "sites": [["Ga", "2b", "1/3", "2/3", 0], ["N", "2b", "1/3", "2/3", 0.3764]], "relaxed_in": "OFR2", "starting_structure": "a calculated one from the Materials Project"}, "values": {"lowest_optical_vibration_at_Γ_in_cm⁻¹": 136, "highest_vibration_at_Γ_without_the_longitudinal_shift_in_cm⁻¹": 677}, "notes_on_the_results": {"notes": ["Optical vibrations at Γ in cm⁻¹, each with the element that has the largest share of its kinetic energy: 136 (×2, 88% Ga), 328 (100% Ga), 528 (83% N), 547 (×2, 83% N), 555 (×2, 88% N), 677 (100% N). In a polar crystal these are the transverse frequencies.", "Each element's frequency in cm⁻¹, if one of its atoms moved in every primitive cell, all in step, with the other atoms held, as a root mean square over sites and directions: Ga 245 and N 538. That leaves out the forces between an atom and its own copies, the nearest 3.2 Å away, so an atom that moved alone could be far faster. The root mean square of all the frequencies at Γ, with the three acoustic ones as zero, is 418 cm⁻¹."]}, "run_times": {"this_calculation": ["VASP, OFR2 forces in one displaced cell for Γ phonons, 4 runs (4 atoms, 405 k-points): 21 to 38 s each on 16 vCPUs, summing to 2.2 min."]}}